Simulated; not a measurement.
{"material": "amorphous Si₅₉B₄₁ oxynitride with 21% N", "family": "silicate glasses and oxynitrides", "design": {"base": "Si", "second": "B", "second_percent": 41, "third": null, "third_percent": 0, "fourth": null, "fourth_percent": 0, "nitrogen": 21}, "nominal_atomic_percent": {"B": 15.62, "N": 13.0, "O": 48.9, "Si": 22.48}, "method": "One cell of this glass, which learned potentials quenched from the melt and DFT then relaxed. One cell's values scatter about the glass's. Springs kept the hot anions from pairing. So fast a quench leaves more disorder than a real glass has, and the composition may really crystallise or unmix. VASP then calculated the cells in r²SCAN+rVV10 at one k-point, without spin. A cell counts as relaxed if no force is over 0.15 eV/Å. A learned potential proposes how the ions follow a strain or a field, and directions in which it slides are pinned. That can leave one cell's modulus a fifth too high. The moduli are Voigt's averages, an upper bound. Neighbours are counted within 1.32 times the cation's usual distance to its three nearest anions, and their means are over the cations. The mean bond length averages each kind of bond's median. The formation energy is from the elements' crystals and molecules, whose runs had their own cutoff and k-meshes, with no correction. The electrons' responses are plain r²SCAN's. The spectrum is of independent electrons on a finer mesh, with the empty bands raised by HSE06's shift. Tauc's line is fitted where α is 30,000 to 100,000 per cm, and no gap is given where it ends well below the cells' lowest transitions. The index is at 633 nm, from ε∞ in a finite field, with that spectrum's dispersion.", "check_against_measurements": {"summary": "Against measurements on dense films and bulk glasses of oxides and oxynitrides, this method's mean error, and its root-mean-square error in a change, were: density 1% low and 5% (45 cases); Young's modulus 18% low and 21% (29 cases); index 1% high and 3% (34 cases); dielectric constant κ 3% low and 37% (76 cases); Tauc gap 13% low and 23% (31 cases, and 1 with no value). Over amorphous materials of all sorts, they were 1% high and 2% for 50 bond lengths, and 1% high and 13% for 53 coordination numbers. No formation energy or thermal conductivity was compared.", "properties": {"density": {"bar": "met", "least_change_taken_as_resolved": "12%"}, "Young's modulus": {"bar": "missed, with an error in a change of 21% (23% among films), against a bar of 11% and 64% for predicting no change", "least_change_taken_as_resolved": "26%"}, "refractive index": {"bar": "missed, with an error in a change of 4.1% among films, against a bar of 3.5% and 19% for predicting no change", "least_change_taken_as_resolved": "7%"}, "dielectric constant κ": {"bar": "missed, with an error in a change of 37% (45% among films), against a bar of 15% and 90% for predicting no change", "least_change_taken_as_resolved": "57%"}, "Tauc gap": {"bar": "missed, with an error in a change of 23%, against a bar of 9% and 39% for predicting no change", "least_change_taken_as_resolved": "26%"}, "mean bond length": {"bar": "missed, with an error in a change of 2.7% among films, against a bar of 2% and 22% for predicting no change", "least_change_taken_as_resolved": "4%"}, "mean coordination number": {"bar": "missed, with an error in a change of 13% (15% among films), against a bar of 10% and 69% for predicting no change", "least_change_taken_as_resolved": "17%"}}}, "caution": "Some of these results are doubtful; see the notes after them.", "atoms_in_the_cell": {"B": 15, "N": 13, "O": 49, "Si": 23}, "density_g_per_cm3": 2.315, "youngs_modulus_gpa": 88.782, "mean_coordination": 3.553, "mean_bond_length_angstrom": 1.566, "formation_energy_ev_per_atom": -2.376, "static_dielectric_constant": 4.505, "refractive_index": 1.582, "tauc_gap_ev": 5.822, "bulk_modulus_gpa": 59.99, "shear_modulus_gpa": 35.418, "electronic_dielectric_constant": 2.465, "hse06_gap_between_levels_at_gamma_ev": 4.836, "failures": [], "structure_from_the_learned_potential": {"cubic_cell_side_angstrom": 10.848, "positions_angstrom": {"B": [[9.787, 8.807, 4.928], [5.889, 0.038, 3.889], [7.823, 1.48, 5.966], [8.262, 5.494, 2.42], [8.249, 10.493, 4.094], [5.985, 10.435, 8.035], [9.303, 6.489, 4.325], [6.387, 0.087, 10.523], [3.254, 3.653, 2.133], [7.686, 1.438, 2.76], [10.224, 9.188, 7.383], [5.268, 1.491, 6.644], [2.01, 0.07, 9.969], [7.683, 3.482, 1.903], [7.189, 4.852, 0.261]], "N": [[7.638, 3.515, 0.446], [6.848, 2.567, 2.699], [8.372, 7.135, 7.366], [7.164, 0.011, 3.04], [3.839, 5.396, 6.541], [9.172, 9.47, 3.791], [10.3, 7.464, 4.673], [7.054, 5.617, 1.555], [1.498, 0.856, 0.157], [4.166, 2.767, 1.937], [8.828, 4.171, 2.536], [5.06, 0.086, 7.032], [2.442, 10.05, 9.126]], "O": [[4.331, 2.497, 6.683], [10.687, 7.975, 1.656], [5.296, 7.061, 0.112], [9.792, 4.008, 8.276], [0.014, 3.058, 4.185], [5.874, 0.118, 9.287], [1.436, 5.009, 7.941], [7.491, 4.498, 7.103], [2.637, 7.321, 8.263], [3.316, 10.309, 5.234], [2.022, 6.914, 3.51], [4.926, 3.698, 4.436], [2.435, 3.434, 5.167], [7.713, 2.488, 8.796], [5.068, 1.095, 3.883], [0.976, 3.095, 9.651], [0.689, 2.735, 6.918], [8.815, 2.255, 6.47], [1.624, 6.802, 5.986], [8.175, 0.406, 5.194], [0.235, 2.815, 1.537], [7.335, 8.037, 9.703], [4.414, 6.358, 2.43], [6.911, 5.368, 9.899], [4.501, 8.176, 6.283], [0.817, 8.05, 10.006], [7.366, 0.938, 0.089], [8.756, 6.577, 3.058], [9.052, 1.598, 2.718], [5.741, 9.783, 4.63], [6.534, 1.849, 6.216], [1.179, 0.955, 5.183], [8.79, 5.572, 5.17], [1.235, 9.186, 4.461], [6.319, 8.185, 2.342], [2.424, 4.612, 2.351], [2.218, 0.321, 2.929], [6.302, 6.304, 5.765], [2.064, 9.265, 1.181], [9.734, 9.425, 6.121], [2.138, 6.7, 0.939], [5.412, 6.779, 8.28], [5.93, 10.069, 0.634], [9.39, 9.351, 8.46], [8.466, 9.331, 1.231], [10.727, 10.529, 1.911], [6.884, 9.503, 7.652], [9.703, 1.824, 10.431], [0.688, 8.886, 7.493]], "Si": [[1.699, 8.587, 8.727], [5.771, 6.814, 1.642], [9.78, 9.233, 2.165], [10.027, 2.97, 2.799], [5.211, 2.608, 3.234], [6.964, 9.536, 1.747], [0.366, 2.199, 0.015], [3.932, 3.807, 5.749], [5.049, 6.673, 6.696], [1.123, 7.56, 4.685], [8.028, 8.444, 8.252], [1.451, 10.701, 1.592], [8.45, 3.357, 7.639], [1.07, 2.56, 5.358], [2.806, 6.221, 2.319], [6.242, 6.842, 9.647], [2.37, 6.097, 7.209], [7.79, 5.963, 6.425], [1.982, 10.619, 4.456], [8.133, 2.219, 10.313], [1.18, 7.976, 0.711], [0.528, 3.712, 8.198], [4.654, 9.737, 5.88]]}}, "structure_relaxed_by_dft": {"cubic_cell_side_angstrom": 10.837, "positions_angstrom": {"B": [[9.783, 8.807, 4.914], [5.875, 0.028, 3.885], [7.807, 1.481, 5.972], [8.241, 5.489, 2.421], [8.227, 10.479, 4.088], [5.989, 10.415, 8.013], [9.297, 6.481, 4.319], [6.375, 0.089, 10.51], [3.23, 3.625, 2.141], [7.673, 1.429, 2.754], [10.236, 9.202, 7.367], [5.25, 1.487, 6.643], [2.032, 0.086, 9.959], [7.672, 3.457, 1.914], [7.181, 4.841, 0.259]], "N": [[7.631, 3.508, 0.461], [6.832, 2.556, 2.701], [8.386, 7.139, 7.327], [7.146, 0.006, 3.032], [3.846, 5.39, 6.541], [9.155, 9.461, 3.778], [10.287, 7.457, 4.673], [7.042, 5.618, 1.544], [1.506, 0.86, 0.166], [4.138, 2.734, 1.954], [8.805, 4.166, 2.537], [5.064, 0.075, 7.016], [2.482, 10.039, 9.143]], "O": [[4.31, 2.491, 6.673], [10.666, 7.958, 1.649], [5.286, 7.063, 0.099], [9.785, 4.026, 8.253], [0.007, 3.067, 4.193], [5.89, 0.107, 9.264], [1.452, 5.006, 7.945], [7.474, 4.501, 7.096], [2.646, 7.323, 8.262], [3.304, 10.302, 5.238], [2.025, 6.898, 3.511], [4.918, 3.703, 4.431], [2.424, 3.44, 5.16], [7.714, 2.496, 8.795], [5.068, 1.097, 3.917], [0.968, 3.105, 9.654], [0.698, 2.729, 6.927], [8.809, 2.261, 6.462], [1.631, 6.79, 5.982], [8.135, 0.41, 5.185], [0.24, 2.816, 1.543], [7.346, 8.018, 9.683], [4.4, 6.337, 2.41], [6.897, 5.355, 9.882], [4.486, 8.158, 6.274], [0.816, 8.052, 9.989], [7.36, 0.932, 0.089], [8.733, 6.576, 3.061], [9.04, 1.601, 2.71], [5.715, 9.749, 4.609], [6.525, 1.855, 6.254], [1.168, 0.958, 5.175], [8.791, 5.548, 5.158], [1.232, 9.173, 4.444], [6.299, 8.178, 2.339], [2.404, 4.593, 2.354], [2.218, 0.321, 2.927], [6.311, 6.307, 5.74], [2.067, 9.239, 1.191], [9.768, 9.447, 6.097], [2.119, 6.673, 0.933], [5.42, 6.778, 8.259], [5.901, 10.068, 0.638], [9.39, 9.348, 8.439], [8.442, 9.327, 1.217], [10.717, 10.511, 1.896], [6.886, 9.479, 7.63], [9.697, 1.812, 10.428], [0.716, 8.915, 7.487]], "Si": [[1.718, 8.599, 8.724], [5.76, 6.806, 1.63], [9.76, 9.221, 2.153], [10.013, 2.977, 2.802], [5.198, 2.598, 3.237], [6.941, 9.532, 1.745], [0.371, 2.191, 0.025], [3.923, 3.807, 5.744], [5.057, 6.663, 6.677], [1.121, 7.55, 4.684], [8.032, 8.432, 8.231], [1.458, 10.684, 1.588], [8.44, 3.362, 7.632], [1.063, 2.561, 5.359], [2.792, 6.198, 2.313], [6.24, 6.833, 9.63], [2.38, 6.098, 7.211], [7.794, 5.955, 6.407], [1.973, 10.609, 4.454], [8.127, 2.218, 10.314], [1.172, 7.961, 0.707], [0.532, 3.718, 8.197], [4.641, 9.716, 5.873]]}}, "notes_on_the_results": {"known_limit": "Over the 6 cells of amorphous Si₅₉B₄₁ oxynitride with 21% N, 11 of the 93 B atoms have only two neighbours. The learned potential's fast quench often leaves such atoms, so boron's coordination here, and the properties that depend on it, needn't be a real glass's."}, "run_times": ["melt and quench on the learned potential PET-MAD-S 1.6 (with VASP's single points, to correct its pressure), 6 runs (97 to 102 atoms): 5,402 to 10,629 s each on 4 vCPUs (AMD EPYC, Intel Xeon).", "r²SCAN+rVV10 relaxation in VASP, 6 runs (97 to 102 atoms): 286 to 490 s each on 16 vCPUs (AMD EPYC, Intel Xeon).", "r²SCAN response to a field in VASP, 4 runs (97 to 102 atoms): 964 to 1,511 s each on 16 vCPUs (AMD EPYC, Intel Xeon).", "r²SCAN+rVV10 force constants in VASP, 4 runs (97 to 102 atoms): 410 to 1,355 s each on 16 vCPUs (AMD EPYC).", "r²SCAN+rVV10 elastic constants in VASP, 6 runs (97 to 102 atoms): 599 to 1,334 s each on 16 vCPUs (AMD EPYC, Intel Xeon).", "HSE06 levels in VASP, 4 runs (97 to 102 atoms): 74 to 149 s each on 16 vCPUs (AMD EPYC, Intel Xeon).", "r²SCAN optical spectrum in VASP, 4 runs (97 to 102 atoms): 458 to 1,036 s each on 16 vCPUs (AMD EPYC, Intel Xeon).", "r²SCAN response to a field in VASP (again, by damped steps, as the Born charges had missed their sum rule), 2 runs (97 to 102 atoms): 1,920 to 2,300 s each on 16 vCPUs (AMD EPYC)."]}